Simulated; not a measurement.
{"formula": "CoPt3", "space_group": "Cmmm", "property": "optical response and colour of a metal", "method": {"name": "r²SCAN", "program": "dft", "known_error": "In our tests on 21 metals, its reflectance near 633 nm missed the measured one by 4 percentage points in the median, but by 19 to 28 in copper, TiN and AuAl₂, and in an earlier test by 38 in VN."}, "notes": ["The spectrum is that of independent particles, without local fields or spin–orbit coupling. The free electrons' damping isn't calculated, but taken as 0.1 eV. The transitions between bands are smeared by 0.1 eV, and their lifetimes, which would smooth peaks and dips, are left out.", "A reflectance is a flat surface's at normal incidence, and the colour is that of its mirror reflection in daylight. They and ε are means over polarisations. The film is free-standing and has that mean ε, and the sunlight is AM1.5G. The sphere is far smaller than the wavelength, and a value for a range is a mean over photon energy.", "These are the figures of the magnetic order that is given, and can change much with that order. The plasma energy and colour can be far off if the moments are false.", "The lowest plasmon is taken as the first energy at which ε₁ rises through zero with an ε₂ under 2, or under 5 if that zero is sharp.", "The remaining notes are on the crystal's structure and ground state.", "r²SCAN puts the magnetic metals Cr, Fe and Co too low in energy beside many of their compounds, so one that has been made can seem unstable, most of all where that element is among its competing phases.", "r²SCAN can give a metal moments that are too large, or that the real one lacks, and can choose the wrong order."], "structure": {"cell": {"a": 5.487, "b": 7.686, "c": 2.76}, "sites": [["Co", "2a", 0, 0, 0], ["Pt", "2b", 0.5, 0, 0], ["Pt", "4f", 0.25, 0.25, 0.5]], "relaxed_in": "r²SCAN", "starting_structure": "a calculated one from the Alexandria database"}, "values": {"unscreened_plasma_energy_of_free_electrons_eV": 6.59, "least_unscreened_plasma_energy_over_polarisations_eV": 5.86, "polarisation_of_plasmon_and_onset": "along c", "lowest_plasmon_eV": null, "interband_onset_eV": null, "reflectance_percent": {"450 nm": 65, "550 nm": 70, "633 nm": 71, "650 nm": 72}, "permittivity_at_633_nm": {"ε1": -16, "ε2": 25}, "interband_ε2": {"0.5 eV": 73, "0.75 eV": 56, "1 eV": 59, "1.25 eV": 47, "1.5 eV": 35, "2 eV": 23, "3 eV": 12, "5 eV": 5.8}, "plasmonic_quality_−ε1/ε2_at_633_nm": 0.67, "colour_CIELAB": {"L*": 87, "a*": 0, "b*": 3, "C*": 4}, "sunlight_absorbed_by_an_opaque_piece_percent": 27, "daylight_through_a_10_nm_film_percent": 18, "width_of_hyperbolic_range_eV": 0.0, "absorption_of_a_small_sphere_in_water_um2_per_um3": {"400 to 700 nm": 13, "700 to 1350 nm": 2.8}, "mean_interband_ε2_from_800_to_2500_nm": 52}, "ground_state": {"method": "r²SCAN", "program": "dft", "energy_above_hull_meV_per_atom": 25, "magnetic_order": "ferromagnetic"}, "notes_on_the_results": {"notes": ["The free electrons' plasma energy is 6.59 eV (5.9 along a, 6.4 along b and 7.4 along c). The plasmon is given for light polarised along c, where the crystal conducts best. That polarisation's ε₁ first rises through zero at 6.37 eV, but with an ε₂ of 3.6 that is too damped to count as a plasmon. With such a loss a zero counts only if its width is under a fifth of its energy, and this one's width is 3.37 eV. That polarisation has no plasmon up to 24 eV.", "For light polarised along c, the ε₂ of the transitions between bands is already over 1 at 0.3 eV, the lowest energy that is looked at, so no onset is given.", "At 633 nm, depending on the polarisation, it reflects 71% along a, 68% along b and 74% along c, a contrast of 6 points.", "The absorption of a small sphere of it in water has no strong, clear peak between 0.5 and 5 eV, but rises to 93 μm² per μm³ by 5 eV. The sphere's plasmon needs ε₁ near −3.5 and a small ε₂.", "The remaining notes are on the crystal's structure and ground state.", "The crystal lies 25 meV per atom above another structure of this formula, a measured one (COD 1524398) in space group Pm-3m."]}, "run_times": {"this_property": ["r²SCAN single point with independent-particle optics (4 atoms, 3,456 k-points, 78 bands, k·p interpolation between the k-points, spin-polarised): 76 s on 16 vCPUs (AMD EPYC)."]}}